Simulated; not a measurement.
{"formula": "Cs3Ba2PuO6", "space_group": "C2/m", "property": "Bader charges", "method": {"name": "r²SCAN+U (U = 1 eV on Pu), with Bader's analysis of the density", "program": "our DFT code", "known_error": "In our tests on over 100 crystals, our DFT code's and VASP's mean charges of an element differed by 0.01 e in the median, and by about 0.3 e at most, in perchlorates, where our DFT code's match a calculation with all the electrons."}, "notes": ["A Bader charge is not an oxidation state: in a salt it's usually smaller, and in an alloy it also counts how the atoms share the space.", "Our own script averages the atoms' charges, and gives any maximum of the density on a bond between two like atoms of a non-metal or metalloid to those atoms.", "The values leave out spin–orbit coupling.", "The remaining notes are on the crystal's structure and ground state.", "r²SCAN+U can choose the wrong magnetic order, or give one to a crystal that really has none."], "caution": "The crystal's structure or ground state is in some doubt; see the notes after the results.", "values": {"mean_charges_e": {"Cs": 0.8, "Ba": 1.52, "Pu": 2.52, "O": -1.33}, "mean_basin_volumes_Å3": {"Cs": 32.5, "Ba": 25.0, "Pu": 15.2, "O": 16.4}}, "structure": {"cell": {"a": 6.658, "b": 11.52, "c": 7.146, "beta": 107.78}, "sites": [["Cs", "2a", 0, 0, 0], ["Cs", "4g", 0, 0.3334, 0], ["Ba", "4h", 0, 0.1665, 0.5], ["Pu", "2d", 0, 0.5, 0.5], ["O", "4i", 0.2852, 0, 0.6802], ["O", "8j", 0.1952, 0.3635, 0.6742]], "relaxed_in": "r²SCAN+U (U = 1 eV on Pu)", "starting_structure": "a calculated one from the Alexandria database"}, "ground_state": {"method": "r²SCAN+U", "program": "our DFT code", "energy_above_hull_meV_per_atom": 0, "magnetic_order": "ferromagnetic", "kind_of_order_is_decided_in_this_method": false}, "notes_on_the_results": {"notes": ["The remaining notes are on the crystal's structure and ground state.", "The ground state's moments on plutonium are the spins alone, without the orbital moments that spin–orbit coupling brings. The real moments on plutonium, and their order, may be quite different, or they may vanish.", "The magnetic order is undecided, since the lowest states are too close to rank with confidence.", "The gap depends on the order: in r²SCAN+U and on the same k-points, another state, with opposed spins and no net moment, has a gap that is 0.07 eV wider."]}, "run_times": {"this_property": ["Our DFT code, r²SCAN+U single point with Bader charges (12 atoms, 160 k-points, spin-polarised): 25 s on 16 vCPUs (AMD EPYC)."]}}